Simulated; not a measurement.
{"formula": "Sc4GeS2", "space_group": "Cmcm", "property": "dilute substitutional solute", "of": {"solute": "Mn"}, "method": {"name": "r²SCAN supercell, relaxed in a fixed cell and corrected for its strain", "program": "dft", "known_error": "In pure non-magnetic metals, plain r²SCAN missed 22 measured heats of solution by 0.13 eV on average and up to 0.5, 32 changes of volume by 0.6 Å³ and up to 3.8, with transition metals' the worst, and 18 bindings with a vacancy by 0.07 eV and up to 0.2, and all three heats at saturation were 0.3 to 0.7 eV too high; no compound was checked."}, "notes": ["One atom of Mn took the place of one of Ge or S or Sc in a supercell of 70 atoms that repeats every 11.1 Å, and the atoms were relaxed in the fixed cell. Each of five unlike sites was calculated.", "An element's sites are numbered in the order in which the structure lists them."], "values": {"replaces": "Ge", "heat_of_solution_from_its_element_eV": 0.27, "chemical_potential_of_the_replaced_atom_for_that_heat_from_its_element_eV": -2.45, "heat_of_solution_at_saturation_eV": 0.48, "change_of_volume_Å3_per_solute_atom": 3.0, "solute_moment_μB": 3.9}, "structure": {"cell": {"a": 3.733, "b": 11.962, "c": 12.177}, "sites": [["Sc", "4a", 0, 0, 0], ["Sc", "4c", 0, 0.4458, 0.25], ["Sc", "8f", 0, 0.2715, 0.6231], ["Ge", "4c", 0, 0.1085, 0.25], ["S", "8f", 0, 0.3647, 0.0605]], "relaxed_in": "r²SCAN", "starting_structure": "a calculated one from the Alexandria database"}, "ground_state": {"method": "r²SCAN", "program": "dft", "energy_above_hull_meV_per_atom": 27, "magnetic_order": "none"}, "notes_on_the_results": {"notes": ["Its heat of solution on Ge is 0.27 eV, counted from antiferromagnetic δ-Mn (space group Im-3m, lower in r²SCAN than its usual form). By these energies the host lies above a mixture of other phases, and so can't grow in equilibrium. The conditions that those would set stand in for its growth, with a chemical potential, counted from the element at 0 K, of −2.45 eV for Ge. The heat would be 1.56 eV on S, 1.59 eV on Sc2, 1.85 eV on Sc3 and 2.01 eV on Sc1. At saturation the heat on Ge is 0.48 eV, with chemical potentials, counted from the elements at 0 K, of −0.21 eV for Mn and −2.45 eV for Ge, in equilibrium with elemental Sc, solid Sc₅Ge₃ from the Materials Project and solid ScMn₂ (structure by analogy). That heat depends on how stable solid ScMn₂ really is, for which only a predicted structure was used. The higher the heat at saturation, the less dissolves. The host lies 27 meV per atom above its competing phases of other formulas, and is taken as level with them for the chemical potentials, which is a convention: setting them by the host and some of those phases could move a heat by many times that much.", "With the Mn on Ge, relaxing moves the nearest atoms: 6 Sc by 0.04 Å outwards. The Mn ends 0.06 Å off the site, and as nearest neighbours has 8 Sc at 2.77 to 3.26 Å. By the cell's stress and the host's bulk modulus, each atom of Mn would swell the crystal by 3.0 Å³, or 15% of a mean atom's volume. The Mn has a moment of 3.86 μB. A real solute's may fluctuate or be screened, which this calculation can't show, and its size and heat depend on it. The cell has a net moment of 3.53 μB, along the solute's. The host's largest moments, up to 0.11 μB, are on 4 Sc at 2.8 Å, 2 Sc at 3.3 Å and 2 Sc at 4.8 Å from the solute's site.", "On S the Mn would change the volume by +5.5 Å³, ends 0.93 Å off the site, has a moment of 3.32 μB, and has 4 Sc at 2.46 to 2.82 Å and 1 Ge at 2.65 Å. On Sc2 it would change the volume by −6.1 Å³, has a moment of 3.73 μB, and has 2 S at 2.43 Å and 2 Ge at 2.59 Å. On Sc3 it would change the volume by −4.3 Å³, has a moment of 3.88 μB, and has 3 S at 2.45 to 2.69 Å and 2 Ge at 2.66 Å. On Sc1 it would change the volume by −0.6 Å³, ends 0.72 Å off the site, has a moment of 4.00 μB, and has 4 S at 2.57 to 2.64 Å and 1 Ge at 2.66 Å.", "No site between the atoms was calculated. Each cell was relaxed again after the Mn had been pushed 0.3 Å off its place, so that no symmetry could hold it. That lowered the cell's energy by 0.22 eV for the lone Mn on Sc1, and the results above are for that form. A lower form may still have been missed. Zero-point motion and the entropy of vibrations are left out."]}, "run_times": {"this_property": ["Choice of a supercell: 2 s on 16 vCPUs (AMD EPYC).", "r²SCAN single point (14 atoms, 640 k-points): 31 s on 4 vCPUs (AMD EPYC 9R45).", "r²SCAN single point, 17 runs: from 13 s (14 atoms, 640 k-points) to 26 min (70 atoms, 128 k-points, spin-polarised) on 16 vCPUs, summing to 2.1 h.", "r²SCAN relaxation in a fixed cell, 21 runs (70 atoms, 16 k-points): from 25 s (4 steps) to 14 min (spin-polarised, 6 steps) on 16 vCPUs, summing to 67 min.", "Together these used 51 vCPU-hours.", "Its runs, timed or not, include those on the perfect crystal, but not any shared ones behind its elements' energies and its competing phases."]}}